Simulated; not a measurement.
{"formula": "FePt9Sn2", "space_group": "P4/mmm", "property": "relaxed structure and formation energy", "method": {"name": "r²SCAN", "program": "our DFT code", "known_error": "On magnetic metals in our tests, it missed measured formation enthalpies by 0.08 eV per atom and volumes by 2% on average. Its competing phases and elements may have used any of our builds. Put on one zero, their energies agreed within 0.13 meV per atom in nine of ten, but about one magnetic run in fifty ended in another state."}, "notes": ["A learned potential took the relaxation's first steps, and DFT finished it. No distortion of lower symmetry was looked for, except any that an order of spins or orbitals brings, so the crystal may be unstable against one.", "The values with spin–orbit coupling rest on a further run, with no atom moved and the spins started along c. All the others leave it out. In our tests on six compounds, our DFT code and VASP differed by 0.01 eV per atom on average in the coupling's effect on the formation energy.", "The hull is built from a list of measured and predicted phases of these elements, in the same method. Most of those were relaxed by a learned potential and then loosely by DFT, which in a few left the potential's cell as it was.", "In our tests the cohesive energies of 22 transition metals missed by 0.4 eV per atom on average, and a compound carries its elements' errors in proportion.", "The states at the Fermi level are averaged over about 0.1 eV.", "A label such as Pt1 counts that element's sites, in the structure's order.", "Our list of phases has no other structure of this formula, so none was compared.", "r²SCAN puts the magnetic metals Cr, Fe and Co too low in energy beside many of their compounds, so one that has been made can seem unstable, most of all where that element is among its competing phases. In our tests, the formation energies of CoSb, Co₂P, Zr₂Co, HfCo₂, FeGe, FeSi and Cr₃Si lay about 0.1 to 0.2 eV per atom above measured ones, but those of Pt's alloys with Cr or Fe (CrPt₃, FePt, FePt₃ and Fe₃Pt) lay about as far below. r²SCAN puts grey tin, the reference for Sn, about 0.1 eV per atom too far below white tin, the metal (against the real difference in Mehl et al., arXiv:2010.07168). So a metal's formation energy can be about 0.1 eV too high for each Sn atom, as our fit to measured intermetallics also finds, with a wide scatter. That changes its energy above the hull only where elemental Sn is a competing phase.", "r²SCAN can give a metal moments that are too large, or that the real one lacks, and can choose the wrong order."], "structure": {"cell": {"a": 3.976, "c": 11.969}, "sites": [["Fe", "1a", 0, 0, 0], ["Pt", "1c", 0.5, 0.5, 0], ["Pt", "2e", 0, 0.5, 0.5], ["Pt", "2h", 0.5, 0.5, 0.3301], ["Pt", "4i", 0, 0.5, 0.1573], ["Sn", "2g", 0, 0, 0.3275]], "relaxed_in": "r²SCAN", "before_relaxation": {"source": "a calculated one from the Alexandria database", "space_group": "P4/mmm", "cell": {"a": 4.016, "c": 12.047}, "sites": [["Fe", "1a", 0, 0, 0], ["Pt", "1c", 0.5, 0.5, 0], ["Pt", "2e", 0, 0.5, 0.5], ["Pt", "2h", 0.5, 0.5, 0.3298], ["Pt", "4i", 0, 0.5, 0.1562], ["Sn", "2g", 0, 0, 0.3274]]}}, "values": {"formation_energy_eV_per_atom": -0.353, "energy_above_hull_meV_per_atom": 7, "cohesive_energy_eV_per_atom": 5.55, "band_gap_eV": 0.0, "states_at_fermi_level_per_eV_per_atom": 0.44, "unenhanced_sommerfeld_coefficient_mJ_per_K2_per_mol_of_atoms": 1.03, "density_g_per_cm3": 17.99, "volume_Å3_per_atom": 15.76, "magnetic_order": "antiferromagnetic", "kind_of_order_is_decided_in_this_method": true, "net_moment_μB_per_formula_unit": 0.0, "formation_energy_with_spin_orbit_eV_per_atom": -0.321, "band_gap_with_spin_orbit_eV": 0.0, "states_at_fermi_level_with_spin_orbit_per_eV_per_atom": 0.41, "dimensions_of_bonding": 3, "is_polar": false, "nearest_neighbours_Å": {"Fe–Pt": 2.74, "Pt–Pt": 2.74, "Pt–Sn": 2.81}, "neighbours": {"Fe": "12 Pt (8 at 2.74 and 4 at 2.81 Å) [cuboctahedron]", "Pt1": "8 Pt at 2.74 Å and 4 Fe at 2.81 Å [cuboctahedron]", "Pt2": "8 Pt (4 at 2.81 and 4 at 2.84 Å) and 4 Sn at 2.87 Å [cuboctahedron]", "Pt3": "4 Sn at 2.81 Å and 8 Pt (4 at 2.84 and 4 at 2.87 Å) [cuboctahedron]", "Pt4": "2 Fe at 2.74 Å, 8 Pt (2 at 2.74, 4 at 2.81 and 2 at 2.87 Å) and 2 Sn at 2.85 Å [cuboctahedron]", "Sn": "12 Pt (4 at 2.81, 4 at 2.85 and 4 at 2.87 Å) [cuboctahedron]"}, "shortest_distances_of_other_pairs_Å": {"Fe–Sn": 3.92, "Fe–Fe": 3.98, "Sn–Sn": 3.98}, "lowest_mixture_of_other_formulas": [{"formula": "Pt3Sn", "space_group": "Pm-3m", "share_of_atoms": 0.667, "formation_energy_eV_per_atom": -0.393, "structure_is_from": "the Materials Project"}, {"formula": "FePt3", "space_group": "Pm-3m", "share_of_atoms": 0.333, "formation_energy_eV_per_atom": -0.297, "structure_is_from": "the Materials Project"}], "energy_above_that_mixture_meV_per_atom": 7}, "notes_on_the_results": {"notes": ["The formation energy is relative to ferromagnetic bcc Fe, fcc Pt and grey Sn.", "The relaxed crystal is itself among the listed phases, one from Alexandria."]}, "run_times": {"relaxation_and_ground_state": ["The learned potential PET-OMat, first guess at the structure, which DFT may not use (12 atoms): 9 s on 4 vCPUs (AMD EPYC).", "Our DFT code, r²SCAN single point, 4 runs (12 atoms): from 12 s (50 k-points, spin-polarised) to 23 s (256 k-points, spin-polarised, light settings) on 4 vCPUs (AMD EPYC), summing to 70 s.", "Our DFT code, r²SCAN single point, 8 runs (spin-polarised): from 13 s (24 atoms, 128 k-points, light settings) to 52 s (24 atoms, 300 k-points) on 16 vCPUs (AMD EPYC), summing to 3.0 min.", "Our DFT code, r²SCAN relaxation, 2 runs (spin-polarised): 18 s (12 atoms, 196 k-points, 5 steps) and 48 s (24 atoms, 120 k-points, 4 steps) on 16 vCPUs (AMD EPYC).", "Our DFT code, r²SCAN single point with band energies (24 atoms, 300 k-points, bands at 126 k-points, spin-polarised): 1.8 min on 16 vCPUs (AMD EPYC).", "Our DFT code, r²SCAN single point with density of states (24 atoms, 48 k-points, 384-point k-mesh for the density of states, spin-polarised): 46 s on 16 vCPUs (AMD EPYC).", "Our DFT code, r²SCAN+SOC single point with density of states (24 atoms, 48 k-points, 384-point k-mesh for the density of states): 3.0 min on 16 vCPUs (AMD EPYC).", "Together these used 2.7 vCPU-hours."]}}